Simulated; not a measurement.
{"formula": "SrRh2B2", "space_group": "I4/mmm", "property": "Bader charges", "method": {"name": "r²SCAN, with Bader's analysis of the density", "program": "our DFT code", "known_error": "In our tests on over 100 crystals, our DFT code's and VASP's mean charges of an element differed by 0.01 e in the median, and by about 0.3 e at most, in perchlorates, where our DFT code's match a calculation with all the electrons."}, "notes": ["A Bader charge is not an oxidation state: in a salt it's usually smaller, and in an alloy it also counts how the atoms share the space.", "Our own script averages the atoms' charges, and gives any maximum of the density on a bond between two like atoms of a non-metal or metalloid to those atoms.", "Electrons between the atoms, as in an electride, count as an atom's unless the density has a maximum there."], "values": {"mean_charges_e": {"Sr": 1.43, "Rh": -0.49, "B": -0.22}, "mean_basin_volumes_Å3": {"Sr": 18.8, "Rh": 18.0, "B": 12.7}}, "structure": {"cell": {"a": 3.889, "c": 10.594}, "sites": [["Sr", "2a", 0, 0, 0], ["Rh", "4d", 0, 0.5, 0.25], ["B", "4e", 0, 0, 0.3251]], "relaxed_in": "r²SCAN", "starting_structure": "a calculated one from the Alexandria database"}, "ground_state": {"method": "r²SCAN", "program": "our DFT code", "energy_above_hull_meV_per_atom": 32, "magnetic_order": "none"}, "notes_on_the_results": {"notes": ["The remaining notes are on the crystal's structure and ground state.", "The crystal lies 32 meV per atom above another structure of this formula, a measured one (COD 7209441) in space group Fddd."]}, "run_times": {"this_property": ["Our DFT code, r²SCAN single point with Bader charges (5 atoms, 1,125 k-points): 11 s on 4 vCPUs (AMD EPYC)."]}}